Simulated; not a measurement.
{"formula": "PbTiO4", "space_group": "I4_1md", "property": "infrared spectrum", "method": {"name": "r²SCAN, from the harmonic vibrations at Γ and the Born charges", "program": "dft", "known_error": "In our tests of r²SCAN on 200 measured infrared and Raman lines of 41 crystals, half of the frequencies were within 1.6% and nine in ten within 7%, soft ones worst, but no intensity was compared with a measurement."}, "notes": ["By symmetry, the optical modes are 6B1 + 2B2, seen in Raman spectra alone; 5A1 + 9E, seen in both Raman and infrared spectra; and 2A2, seen in neither.", "Only a few kinds of bond are examined in naming a mode's motion, so it may also stretch others.", "The lines are at their harmonic, transverse frequencies, and a negative one is imaginary. Stability away from Γ wasn't calculated. Intensities are areas, averaged over directions and for a mole of the formula as it's written. A relative one has the largest as 100, and is null where symmetry forbids the line. Brackets give the direction of the field that is absorbed. Only the main shares of the kinetic energy are given.", "r²SCAN can greatly overstate the polar distortion of a salt of Pb or Bi, and the frequencies and the static permittivity may then be well off.", "The values leave out spin–orbit coupling.", "The remaining notes are on the crystal's structure and ground state.", "The gap in r²SCAN is typically 20 to 30% too narrow, by our tests."], "caution": "Some of these results are doubtful; see the notes after them.", "structure": {"cell": {"a": 6.745, "c": 6.41}, "sites": [["Pb", "4a", 0, 0, 0], ["Ti", "4a", 0, 0, 0.4947], ["O", "8b", 0, 0.3021, 0.5214], ["O", "8b", 0, 0.3105, 0.9758]], "relaxed_in": "r²SCAN", "starting_structure": "a calculated one from the Alexandria database"}, "values": {"infrared_active_lines": 14, "strongest_line_cm-1": null, "its_intensity_km_per_mol": null, "total_intensity_km_per_mol": 10191, "highest_polar_longitudinal_frequency_cm-1": 716, "lines": [{"frequency_cm-1": -16, "symmetry": "E (⊥ c)", "relative_intensity": 100, "raman_active": true, "kinetic_energy": "Ti 67%, O 18%", "motion": "stretches Ti–O"}, {"frequency_cm-1": 83, "symmetry": "E (⊥ c)", "relative_intensity": 37, "raman_active": true, "kinetic_energy": "Pb 48%, O 38%"}, {"frequency_cm-1": 102, "symmetry": "B1", "relative_intensity": null, "raman_active": true, "kinetic_energy": "Pb 84%"}, {"frequency_cm-1": 116, "symmetry": "B2", "relative_intensity": null, "raman_active": true, "kinetic_energy": "O 100%"}, {"frequency_cm-1": 183, "symmetry": "E (⊥ c)", "relative_intensity": 7, "raman_active": true, "kinetic_energy": "Pb 53%, O 32%, Ti 15%"}, {"frequency_cm-1": 198, "symmetry": "E (⊥ c)", "relative_intensity": 0, "raman_active": true, "kinetic_energy": "O 94%"}, {"frequency_cm-1": 233, "symmetry": "A2", "relative_intensity": null, "raman_active": false, "kinetic_energy": "O 100%"}, {"frequency_cm-1": 239, "symmetry": "B2", "relative_intensity": null, "raman_active": true, "kinetic_energy": "O 100%"}, {"frequency_cm-1": 276, "symmetry": "A1 (∥ c)", "relative_intensity": 66, "raman_active": true, "kinetic_energy": "O 70%, Pb 27%"}, {"frequency_cm-1": 304, "symmetry": "E (⊥ c)", "relative_intensity": 0, "raman_active": true, "kinetic_energy": "Ti 66%, O 27%"}, {"frequency_cm-1": 343, "symmetry": "B1", "relative_intensity": null, "raman_active": true, "kinetic_energy": "Ti 87%"}, {"frequency_cm-1": 346, "symmetry": "A1 (∥ c)", "relative_intensity": 62, "raman_active": true, "kinetic_energy": "Ti 80%", "motion": "stretches Ti–O"}, {"frequency_cm-1": 371, "symmetry": "A2", "relative_intensity": null, "raman_active": false, "kinetic_energy": "O 100%"}, {"frequency_cm-1": 380, "symmetry": "E (⊥ c)", "relative_intensity": 0, "raman_active": true, "kinetic_energy": "O 100%"}, {"frequency_cm-1": 405, "symmetry": "B1", "relative_intensity": null, "raman_active": true, "kinetic_energy": "O 100%", "motion": "stretches Ti–O"}, {"frequency_cm-1": 426, "symmetry": "E (⊥ c)", "relative_intensity": 25, "raman_active": true, "kinetic_energy": "O 77%, Ti 21%", "motion": "stretches Ti–O"}, {"frequency_cm-1": 442, "symmetry": "A1 (∥ c)", "relative_intensity": 0, "raman_active": true, "kinetic_energy": "O 99%"}, {"frequency_cm-1": 450, "symmetry": "B1", "relative_intensity": null, "raman_active": true, "kinetic_energy": "O 96%"}, {"frequency_cm-1": 460, "symmetry": "E (⊥ c)", "relative_intensity": 0, "raman_active": true, "kinetic_energy": "O 99%"}, {"frequency_cm-1": 524, "symmetry": "A1 (∥ c)", "relative_intensity": 2, "raman_active": true, "kinetic_energy": "O 99%", "motion": "stretches Ti–O"}, {"frequency_cm-1": 550, "symmetry": "E (⊥ c)", "relative_intensity": 40, "raman_active": true, "kinetic_energy": "O 96%"}, {"frequency_cm-1": 637, "symmetry": "B1", "relative_intensity": null, "raman_active": true, "kinetic_energy": "O 99%"}, {"frequency_cm-1": 651, "symmetry": "A1 (∥ c)", "relative_intensity": 4, "raman_active": true, "kinetic_energy": "O 99%", "motion": "stretches Ti–O"}, {"frequency_cm-1": 726, "symmetry": "B1", "relative_intensity": null, "raman_active": true, "kinetic_energy": "O 100%", "motion": "stretches Ti–O"}]}, "ground_state": {"method": "r²SCAN", "program": "dft", "energy_above_hull_meV_per_atom": 75, "magnetic_order": "none"}, "notes_on_the_results": {"notes": ["The mode at 16i cm⁻¹ would give the strongest line if its frequency were real.", "The Born charges, as means over directions and each element's atoms, are 4.82 for Pb, 6.57 for Ti and −2.85 for O. A line's dipole needn't follow from the mean Born charges, since their principal values run from 3.62 to 5.60 for Pb and from −4.77 to −1.32 for O.", "The lowest vibration at Γ, at 16i cm⁻¹, is too near zero to tell whether the crystal would distort."]}, "run_times": {"this_property": ["r²SCAN DFPT Γ-point phonons, permittivity and Born charges with their ground state (12 atoms, 5×5×5 k-mesh, further k-points of its own for the field's response): 38 s on 16 vCPUs (AMD EPYC).", "r²SCAN DFPT Γ-point phonons with their ground state (12 atoms, 8×8×8 k-mesh): 85 s on 16 vCPUs (AMD EPYC).", "Together these used 33 vCPU-minutes."]}}